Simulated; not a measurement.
{"formula": "GeTeSe", "space_group": "P1", "property": "second-order optical susceptibility", "method": {"name": "r²SCAN perturbation theory to third order, for the electrons at low frequency with the ions held, on the structure from r²SCAN+rVV10", "program": "The DFT code, with our own scripts for the figures over directions", "known_error": "The error of these figures isn't known, since our tests against measurement counted no such run."}, "notes": ["The response has local fields but no excitons, and keeps r²SCAN's own gap, which is about 0.4 eV on its k-mesh, though a mesh can miss the band edges.", "The values leave out spin–orbit coupling.", "The remaining notes are on the crystal's structure and ground state.", "The ground state's two gaps alone don't show whether spin–orbit coupling has inverted the bands."], "caution": "Some of these results are doubtful; see the notes after them.", "structure": {"cell": {"a": 3.859, "b": 6.475, "c": 7.579, "alpha": 78.45, "beta": 77.23, "gamma": 89.78}, "sites": [["Ge", "1a", 0, 0, 0], ["Ge", "1a", 0.1815, 0.5385, 0.7189], ["Te", "1a", 0.0991, 0.9441, 0.6614], ["Te", "1a", 0.4134, 0.8053, 0.1977], ["Se", "1a", 0.0352, 0.3591, 0.0304], ["Se", "1a", 0.7622, 0.4308, 0.5564]], "relaxed_in": "r²SCAN+rVV10", "starting_structure": "a calculated one from the Alexandria database"}, "values": {"powder_d_pm_per_V": null, "largest_d_with_pump_and_harmonic_polarised_alike_pm_per_V": null}, "ground_state": {"method": "r²SCAN+rVV10", "program": "dft", "energy_above_hull_meV_per_atom": 65, "magnetic_order": "none"}, "notes_on_the_results": {"notes": ["This run failed a check, so its figures are only in these notes, as calculated, and aren't given as values. In r²SCAN+rVV10 the least direct gap is only 0.38 eV, under our limit of 0.7 eV, below which a response of third order depends strongly on the gap, and may not be converged.", "d = χ⁽²⁾/2 in pm/V, with x along a, y along b and z normal to both: d₃₃ = −629, d₁₁ = +444, d₁₂ = −368, d₃₁ = +317, d₁₆ = +277, d₂₃ = −227, d₁₄ = +199, d₁₃ = +132, d₂₂ = −60.9, d₃₂ = −14.4, and symmetry gives the rest.", "Kurtz and Perry's root mean square over orientations, as for a powder, is 495 pm/V. With the pump and its harmonic polarised alike, d reaches 797 pm/V, at θ = 68° from z and φ = 14° from x.", "The electrons' refractive index at low frequency is 3.154 for light polarised at θ = 4° from z and φ = −39° from x; 3.627 at θ = 88° from z and φ = 86° from x; 3.997 at θ = 87° from z and φ = 176° from x (x lies along a, and z is normal to a and b). Miller's ratio, the powder's d over the cube of the mean susceptibility of 12.0, is 0.284 pm/V. The run bounds its own numerical error at 1.53 pm/V in an entry of d.", "The remaining notes are on the crystal's structure and ground state.", "In r²SCAN+rVV10, a gap as narrow as this crystal's is often half the real one, or less."]}, "run_times": {"this_property": ["r²SCAN DFPT Raman tensors and χ⁽²⁾ with their ground state (6 atoms, 72 k-points, 924-point k-mesh for the density and further k-points of its own for the field's response): 47 min on 16 vCPUs (Intel Xeon)."]}}